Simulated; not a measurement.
{"kind": "the pinning of a ferroelectric domain wall by a point defect", "material": "HfO₂", "phase": "the polar orthorhombic phase (Pca2₁), with its long axis a, its polar and spacer layers of oxygen stacked along b, and its polar axis c. Its non-polar parent is taken as the cubic fluorite", "condition": "on its own relaxed lattice", "wall": "180° wall on (100), with the tetragonal pattern kept and the polar layers in register", "domains": "B is A under the operation (−a,b,−c) about a cation's site of the cubic fluorite. The tetragonal pattern is the oxygen columns' alternating shift along a.", "route": "As the wall moves, each oxygen stays within its own tetrahedron of cations.", "defect": "La in place of Hf, with a charge of −1", "site": "at (0, 0, 0) of the non-polar parent's cell", "method": "Plane-wave PAW DFT at 0 K, with no applied field and no zero-point energy, in our DFT code, whose builds are named with the runs below. The main method is r²SCAN+rVV10, on whose forces the structures were relaxed. The periodic cell has 192 sites and two walls, and is 42 Å long. Its vectors are held at the clean cell's, midway through a step. The defect repeats every 7.1 Å along the wall, one to 51 Å², and every energy is for that area. A uniform background balances its charge, with no correction. Its images make a charged sheet, whose field can attract a wall that is more polarisable than a domain. One wall was put at 6 places, 2.6 Å apart. At each, the defect began on its own site, wherever the switching had carried that, and its diffusion wasn't searched. Deep in a domain the defect lies 11.8 Å or more from either wall. Each time DFT relaxed it, the learned potential PET-MAD then relaxed 11 shaken copies, and DFT tried the lowest other forms that it found, and those from the wall's other places, if any. PET-MAD also relaxed up to 10 starts each time with one nearby oxygen moved by about 1 Å. DFT tried up to three low forms from those, and any like forms from the other places, short of a hop, which lowered none of the structures. A wall's stated distance leaves out any slide or lean of under a fifth of a step. At its lowest place, the host's moves and any empty site count from a clean cell whose wall lies only about there, which can shift them by 0.1 Å or more. A climbing elastic band joins each place to the next. It began on the clean wall's path, and on another too where PET-MAD found a lower one from other orders of the moving rows. The values in r²SCAN, PBEsol, LDA and HSE06 are single points on the main method's structures, stretched to each one's own lattice, which tend to agree better than separate relaxations would. Our DFT code's energies are on a shifted 2×2×1 k-mesh, at a cutoff of 540 eV (510 in HSE06). Its search for lower electronic states was on for each of those points, which were closed shells, without spin.", "numerical_checks": "For 55 cases in AlN, GaN and ZnO, a cell of 1.5 or 2 times the area, with longer columns, changed 54 bindings by 0.012 eV on average (7% of their mean size, and 0.15 eV at most, though some under 0.04 eV rose by half or more), and one by 0.22 eV, or 46% (GaN's N vacancy with a charge of +3, which took another form in the wider cell). But the barrier through the defect, less the clean wall's, fell in 46 of the 47 that have one, on average by about 100% of its mean size, and in nine enough to change its sign. For three defects in PbTiO₃, at 2.25 times the area, those two changes were 27% and 87%. For six at HfO₂'s Pbca wall, at twice the area, they were 7% and 104%, and for a charged vacancy the second changed sign. At another of HfO₂'s (010) walls three bindings fell by 8 to 38%, most for a charged vacancy that had held the wall partway through a step. So barriers, and such bindings, hold only for the cell that is named. Other walls of fluorites, and the niobates, hadn't been compared so. In 16 cases VASP's bindings on the same structures differed by 4% on average. Three times as many shaken copies changed none of 15 defects in AlN, HfO₂ and PbTiO₃ by over 1 meV, but shakes can miss a lower form altogether. Only fluorites can have had such starts, and the method says if they did. ", "series": ["The 180° wall on (100), with the tetragonal pattern kept and the polar layers in register, moving so that each oxygen stays within its own tetrahedron of cations, in HfO₂, on its own relaxed lattice, with a defect at (0, 0, 0) of the non-polar parent's cell, in a supercell of 192 sites, changing the defect", "The 180° wall on (100), with the tetragonal pattern kept and the polar layers in register, moving so that each oxygen stays within its own tetrahedron of cations, with La in place of a cation, with a charge of −1, at (0, 0, 0) of the non-polar parent's cell, in a supercell of 192 sites, changing the crystal"], "lab_check": "No measured wall energy, barrier or binding energy was found for HfO₂ or ZrO₂, so these values are unchecked. Of the first twelve 180° walls calculated in Hf₀.₅Zr₀.₅O₂, the main method's lowest is the one that is locally Pbca, which is the one that has been imaged (PMC8814215). That is a weak test, since earlier calculations agree. A preprint's line scans find more La at two of HfO₂'s walls than in the domains (arXiv:2603.15041), and our mark, set beforehand, was that La paired with a vacancy binds by over 0.05 eV at more than half of the walls. It does so at four of the six that were calculated, one of them by only 0.07 eV, and the other two give no binding, since the vacancy hops. That too is weak, as it tests only a sign, and our rule for telling a hop was settled after those runs.", "doubts": ["A free wall's step shifts one domain by 0.7 Å against the other. The fixed cell hinders that, which favours places midway through a step.", "Some of these results are doubtful; see the notes after them."], "frame": "The wall lies in the xy plane, with the domain A above it and B below, and a step moves it upwards, so that B grows. From the non-polar parent, A's cations are shifted against its anions towards +x, and B's towards −x, and at a 90° wall both towards +z as well. A row is a line of atoms along x.", "meanings": "The binding energy is how far the lowest of the wall's places lies below the defect deep in the domain that it prefers. It's about zero or negative for a defect that repels the wall. The highest climb is the largest rise from any place to a later one as the wall passes, where steps beyond those calculated are taken to have the clean barrier.", "binding_energy_eV": {"r²SCAN+rVV10": 0.183, "r²SCAN": 0.185, "PBEsol": 0.165, "LDA": 0.165, "HSE06": 0.169}, "energy_deep_in_B_less_that_deep_in_A_eV": {"r²SCAN+rVV10": 0.008, "r²SCAN": 0.008, "PBEsol": 0.007, "LDA": 0.006, "HSE06": 0.007}, "clean_wall's_barrier_eV": {"r²SCAN+rVV10": 0.308, "r²SCAN": 0.321, "PBEsol": 0.321, "LDA": 0.316, "HSE06": 0.337}, "highest_climb_to_pass_the_defect_upwards_and_downwards_eV": {"r²SCAN+rVV10": [0.5, 0.491], "r²SCAN": [0.514, 0.506], "PBEsol": [0.492, 0.485], "LDA": [0.488, 0.481], "HSE06": [0.512, 0.506]}, "agreement": "The methods agree on the sign of the defect's binding energy to the wall, and span 11% of the largest value. The methods agree on the sign of the highest climb to pass the defect, in the harder direction, less the clean wall's barrier, and span 11% of the largest value.", "as_the_wall_passes": {"states": ["defect deep in A", "wall 6.6 Å below the defect", "top of band 1", "wall 3.9 Å below the defect", "top of band 2", "wall 0.0 Å below the defect", "top of band 3", "wall 3.9 Å above the defect", "top of band 4", "wall 6.5 Å above the defect", "defect deep in B"], "energies_eV": {"r²SCAN+rVV10": [0.0, -0.035, 0.262, -0.181, 0.136, 0.084, 0.135, -0.183, 0.26, -0.033, 0.008], "r²SCAN": [0.0, -0.034, 0.269, -0.181, 0.166, 0.078, 0.166, -0.185, 0.268, -0.033, 0.008], "PBEsol": [0.0, -0.033, 0.278, -0.163, 0.155, 0.088, 0.154, -0.165, 0.278, -0.031, 0.007], "LDA": [0.0, -0.034, 0.276, -0.165, 0.123, 0.089, 0.121, -0.165, 0.276, -0.032, 0.006], "HSE06": [0.0, -0.032, 0.283, -0.164, 0.181, 0.084, 0.18, -0.169, 0.28, -0.034, 0.007]}}, "in_r²SCAN+rVV10": {"clean_wall_energy_mJ_per_m2": 276, "single_domain": {"lattice_Å": {"a": 5.231, "b": 5.018, "c": 5.043}, "change_of_polarisation_as_the_wall_passes_by_Berry_phases_µC_per_cm2": 108.0}, "deep_in_A": {"La in place of Hf": {"distances_to_the_nearest_counter_ions_Å": [2.21, 2.31, 2.37, 2.4, 2.42, 2.45, 2.45, 3.01], "Bader_charge": 2.14}, "furthest_move_of_a_host_atom": "O, by 0.33 Å"}, "deep_in_B": {"La in place of Hf": {"distances_to_the_nearest_counter_ions_Å": [2.21, 2.31, 2.37, 2.4, 2.42, 2.45, 2.45, 3.02], "Bader_charge": 2.14}, "furthest_move_of_a_host_atom": "O, by 0.33 Å"}, "at_the_lowest_of_the_wall's_places": {"La in place of Hf": {"distances_to_the_nearest_counter_ions_Å": [2.24, 2.32, 2.36, 2.37, 2.45, 2.46, 2.48, 2.8], "Bader_charge": 2.14}, "furthest_move_of_a_host_atom": "O, by 0.33 Å"}}, "from_the_last_filled_level_to_the_first_empty_one_on_the_k-mesh_deep_in_A_deep_in_B_and_at_the_lowest_place_eV": {"about": "The charged sheet bends the bands across this cell, which can narrow these by 1 eV or more, and in a squat cell its images can widen them. So they're neither the crystal's gap nor a lone defect's level.", "r²SCAN+rVV10": [4.27, 4.2, 4.19], "HSE06": [5.38, 5.3, 5.28], "with_the_walls_and_no_defect": {"r²SCAN+rVV10": 4.85, "HSE06": 6.02}}, "structure_in_r²SCAN+rVV10": {"about": "The atoms within 3.9 Å of the defect at the lowest of the wall's places, in Å from it.", "atoms": ["La 0.000 0.000 0.000", "O -0.969 -1.762 0.986", "O 1.340 1.242 1.436", "O -0.826 -0.912 -2.011", "O 2.092 -0.867 -0.701", "O -1.335 1.189 1.675", "O -1.343 1.612 -1.288", "O 1.299 1.560 -1.427", "O 1.527 -1.413 1.868", "O -3.191 -0.798 -0.635", "Hf 2.415 2.492 0.216", "Hf -2.489 2.459 0.234", "O -0.671 3.361 0.741", "Hf 2.561 0.162 -2.400", "Hf -2.569 0.183 -2.413", "Hf 0.023 2.492 2.596", "Hf 2.554 -2.559 0.234", "Hf -2.629 -2.526 0.216", "Hf -0.042 -2.680 2.549", "Hf -0.019 2.481 -2.747", "Hf -0.017 -2.547 -2.745", "Hf 2.428 0.101 2.896", "Hf -2.554 0.115 2.912"]}, "notes_on_the_results": {"doubts": ["At 2 of its places the flat wall was no minimum, and all or part of it moved with no barrier.", "The clean barrier in this cell is 12% below that of the same wall in its narrowest cell, for equal areas."]}, "run_times": ["r²SCAN+rVV10 relaxation of the unit cell in our DFT code, with starts or steps proposed by the learned potential PET-MAD, and its Berry phases (12 atoms): 73 s on 8 vCPUs (AMD EPYC).", "r²SCAN+rVV10 relaxations and elastic bands of a clean wall in our DFT code, with starts or steps proposed by the learned potential PET-MAD (96 atoms): 3,454 s on 8 vCPUs (AMD EPYC).", "r²SCAN+rVV10 single points in our DFT code, with a search for lower electronic states (96 atoms): 697 s on 8 vCPUs (AMD EPYC).", "r²SCAN+rVV10 relaxations and elastic bands of the clean wall in the defect's cell, in our DFT code, with starts or steps proposed by the learned potential PET-MAD (192 atoms): 2,606 s on 32 vCPUs (AMD EPYC).", "r²SCAN+rVV10 relaxations of the defect with the wall at one place, in our DFT code, with starts or steps proposed by the learned potential PET-MAD, 8 runs (192 atoms): 210 to 480 s each on 16 vCPUs (AMD EPYC).", "r²SCAN+rVV10 relaxations in our DFT code, where the defect's forms at the wall's places differed, from each other's (192 atoms): 1,055 s on 16 vCPUs (AMD EPYC).", "a search by the learned potential PET-MAD for forms of the defect with one anion moved far, and r²SCAN+rVV10 relaxations in our DFT code of any low ones, 8 runs: 75 to 142 s each on 16 vCPUs (AMD EPYC, Intel Xeon).", "r²SCAN+rVV10 elastic bands of one step of the wall, in our DFT code, with starts or steps proposed by the learned potential PET-MAD, 4 runs (192 atoms): 1,174 to 2,607 s each on 16 vCPUs (AMD EPYC).", "r²SCAN+rVV10 single points in our DFT code, with a search for lower electronic states, 2 runs (192 atoms): 1,169 to 1,949 s each on 16 vCPUs (AMD EPYC).", "r²SCAN relaxation of the unit cell in our DFT code, with starts or steps proposed by the learned potential PET-MAD, and its Berry phases (12 atoms): 61 s on 8 vCPUs (AMD EPYC).", "r²SCAN single points in our DFT code, with a search for lower electronic states, 2 runs (192 atoms): 1,146 to 1,803 s each on 16 vCPUs (AMD EPYC).", "PBEsol relaxation of the unit cell in our DFT code, with starts or steps proposed by the learned potential PET-MAD, and its Berry phases (12 atoms): 63 s on 8 vCPUs (AMD EPYC).", "PBEsol single points in our DFT code, with a search for lower electronic states, 2 runs (192 atoms): 296 to 492 s each on 16 vCPUs (AMD EPYC).", "LDA relaxation of the unit cell in our DFT code, with starts or steps proposed by the learned potential PET-MAD, and its Berry phases (12 atoms): 55 s on 8 vCPUs (AMD EPYC).", "LDA single points in our DFT code, with a search for lower electronic states, 2 runs (192 atoms): 282 to 461 s each on 16 vCPUs (AMD EPYC).", "HSE06 relaxation of the unit cell in our DFT code, with starts or steps proposed by the learned potential PET-MAD (12 atoms): 63 s on 8 vCPUs (AMD EPYC).", "HSE06 single points in our DFT code, with a search for lower electronic states (192 atoms): 195 s on one H100.", "HSE06 single points in our DFT code, with a search for lower electronic states (192 atoms): 314 s on one H200."]}